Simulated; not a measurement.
{"formula": "Bi4(P2Se6)3", "space_group": "P-1", "property": "point defect", "of": {"defect": "O on Se's site", "site": ["Se", "2i", 0.1725, 0.7771, 0.3009]}, "method": {"name": "HSE06 supercell at one k-point, with the atoms held where r²SCAN+rVV10 left them after a search in PBEsol, and corrected for its size", "program": "VASP 6.6.1, with our DFT code for the band gap and the permittivities, and pydefect 0.10.1 for the correction", "known_error": "This sort of defect wasn't checked systematically, but donors' levels deeper than 0.1 eV were 0.3 eV from measured ones on average, and anion vacancies' 0.5 eV; it binds localised holes less deeply than our study in r²SCAN, by up to 2 eV in the widest gaps."}, "notes": ["An electron that might trap itself beside it wasn't sought. Only the nearest neighbours are listed, so longer bonds may be left out.", "The remaining notes are on the crystal's structure and ground state.", "Without spin–orbit coupling, the gap in r²SCAN+rVV10 of a compound of Pb, Bi or Po can be far wider than the real one, as it is in PbTe and Bi₂Te₃.", "With spin–orbit coupling a gap in r²SCAN+rVV10 is usually too narrow, so it needn't be nearer the real one than the gap without."], "caution": "Some of these results are doubtful; see the notes after them.", "structure": {"cell": {"a": 6.796, "b": 12.261, "c": 17.899, "alpha": 93.81, "beta": 90.43, "gamma": 91.58}, "sites": [["Bi", "2i", 0.0211, 0.1001, 0.1128], ["Bi", "2i", 0.0664, 0.4673, 0.8108], ["Bi", "2i", 0.4317, 0.9721, 0.3103], ["Bi", "2i", 0.4704, 0.6053, 0.6158], ["P", "2i", 0.0525, 0.1647, 0.7716], ["P", "2i", 0.0611, 0.4894, 0.4423], ["P", "2i", 0.0732, 0.8248, 0.113], ["P", "2i", 0.4278, 0.4131, 0.1512], ["P", "2i", 0.4308, 0.0792, 0.4872], ["P", "2i", 0.4523, 0.7468, 0.8197], ["Se", "2i", 0.1168, 0.9888, 0.7494], ["Se", "2i", 0.1203, 0.3179, 0.4193], ["Se", "2i", 0.1432, 0.6553, 0.0835], ["Se", "2i", 0.155, 0.3782, 0.0861], ["Se", "2i", 0.1593, 0.4362, 0.6271], ["Se", "2i", 0.1725, 0.7771, 0.3009], ["Se", "2i", 0.1651, 0.0294, 0.4216], ["Se", "2i", 0.1677, 0.1043, 0.9519], ["Se", "2i", 0.1986, 0.7008, 0.7463], ["Se", "2i", 0.3009, 0.1887, 0.244], ["Se", "2i", 0.3144, 0.2706, 0.779], ["Se", "2i", 0.3273, 0.9396, 0.114], ["Se", "2i", 0.3344, 0.5949, 0.446], ["Se", "2i", 0.3514, 0.8501, 0.5869], ["Se", "2i", 0.3552, 0.5102, 0.9203], ["Se", "2i", 0.3643, 0.1668, 0.5938], ["Se", "2i", 0.3753, 0.5095, 0.258], ["Se", "2i", 0.3886, 0.8322, 0.9267]], "relaxed_in": "r²SCAN+rVV10", "starting_structure": "a measured one from the Crystallography Open Database"}, "values": {"host_band_gap_eV": 2.04, "stable_charges": null, "transition_levels": [{"charges": "+1/0", "above_valence_band_eV": null, "below_conduction_band_eV": null}]}, "ground_state": {"method": "r²SCAN+rVV10", "program": "our DFT code", "energy_above_hull_meV_per_atom": 0, "magnetic_order": "none"}, "notes_on_the_results": {"notes": ["Charges from +2 to −2 were calculated, in a supercell of 112 atoms whose images lie 13.6 Å apart. There, at one mean-value k-point, away from Γ, VASP relaxed 19 defect structures with PBEsol, and then, with r²SCAN+rVV10, the best at each charge that the defect held. A relaxation stops, often at its first step in the second functional, once it is predicted to gain under 4 meV more in the first or 8 meV in the second, and that gain is counted. One that runs out of steps may have up to 50 meV left. The size correction (after Kumagai and Oba) uses a static permittivity of 22 to 40 by axis. Of three sites it is on the one that is lowest at a charge of 0, by 0.11 and 0.11 eV in PBEsol. Its other charges were started only there, and on another site its levels may differ. Of the 18 sites that Se has, only three were calculated.", "VASP then ran HSE06 on three of the defect's structures and on the perfect cell, with the atoms held. Those are the states that were stable in r²SCAN or might become so, and the hybrid hasn't tested any other charge. The valence-band top is the perfect cell's highest level, moved by r²SCAN's step from its k-point to the true top, and the gap of 2.0 eV is HSE06's by our DFT code. These values leave out spin–orbit coupling, which narrows the ground state's gap by 0.39 eV.", "A carrier is widely spread in the hybrid. In so small a cell its exchange with itself and the size correction then make its level too deep, so that isn't settled.", "As the Fermi level rises through the gap, the defect's charge seems to go from +1 to 0. (+1/0) isn't settled, and came out 0.03 eV above the valence-band top and 2.01 eV below the conduction-band bottom. No negative state was found to be stable in the gap (though the crossing (0/−2) lies only 0.30 eV inside the conduction band).", "Counting from the valence-band top, the study from r²SCAN+rVV10's energies, in the same gap, has (+1/0) at 0.10 eV. That study's energy at a charge of +1 isn't plain r²SCAN's, whose self-interaction tends to spread a carrier. The trapped hole's energy is taken from its orbital, as calculated in the same structure without that carrier.", "At a charge of 0, it has 1 P at 1.52 Å, where Se had 1 P at 2.16 Å, and lies 0.7 Å off the site. At a charge of +1, with one unpaired electron and 65% of the atoms' spin on two Se, it has 1 P at 1.52 Å, where Se had 1 P at 2.16 Å, and lies 0.8 Å off the site.", "At a charge of +1 a carrier has a wide orbital, which in so small a cell gains up to 0.04 eV too much by exchange with itself, so it may be bound that much less.", "Another form of this crystal is 1 meV per atom lower, so this one may be unstable to a distortion that this supercell can't hold.", "The remaining notes are on the crystal's structure and ground state.", "The ground state's band edges weren't searched for again with spin–orbit coupling, so its gap with that may be too wide."]}, "run_times": {"this_property": ["Our DFT code, r²SCAN single point, 2 runs (56 atoms): 22 s (6 k-points) and 65 s (30 k-points) on 16 vCPUs (AMD EPYC).", "Our DFT code, r²SCAN single point with band energies, 4 runs (56 atoms): from 45 s (18 k-points, bands at 4 k-points) to 2.5 min (6 k-points, bands at 70 k-points) on 16 vCPUs (AMD EPYC), summing to 6.3 min.", "Our DFT code, HSE06 single point with band energies (56 atoms, 4 k-points, bands at 3 k-points): 31 min on 32 vCPUs (AMD EPYC).", "Our DFT code, r²SCAN DFPT Γ-point phonons, permittivity and Born charges with their ground state (56 atoms, 12 k-points, further k-points of its own for the field's response): 33 min on 16 vCPUs (AMD EPYC).", "pydefect, finite-size charge corrections, 26 runs: 2 to 8 s each on 4 vCPUs, summing to 88 s.", "Its runs, timed or not, include those on the perfect crystal, and the semilocal search for the defect's structures."]}}